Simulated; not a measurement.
{"formula": "SrCaZn2F8", "space_group": "I-4", "property": "Raman spectrum", "method": {"name": "harmonic modes at Γ, from force constants, Born charges and Raman tensors by perturbation theory in r²SCAN, with Placzek's formula for a powder's areas at 532 nm and 300 K, off resonance", "program": "The DFT code, with our own scripts for the modes, their symmetries and their areas", "known_error": "In our tests on 40 insulators, half of 110 measured Raman lines were met within 1.4%, and nine in ten within 7%; the line of largest area was the one that is measured strongest in 8 of 10 crystals (whose spectra we took from memory), and no efficiency was set against a measured one."}, "notes": ["Strongest means of largest area. Widths aren't calculated, and a narrow line may stand taller.", "Only a few kinds of bond are examined in naming a mode's motion, so it may also stretch others.", "Stability away from Γ wasn't calculated.", "The remaining notes are on the crystal's structure and ground state.", "The gap of a halide in r²SCAN is typically 25 to 35% too narrow, by our tests."], "structure": {"cell": {"a": 5.352, "c": 11.311}, "sites": [["Sr", "2a", 0, 0, 0], ["Ca", "2c", 0, 0.5, 0.25], ["Zn", "2b", 0, 0, 0.5], ["Zn", "2d", 0, 0.5, 0.75], ["F", "8g", 0.1619, 0.258, 0.4096], ["F", "8g", 0.1804, 0.756, 0.8332]], "relaxed_in": "r²SCAN", "starting_structure": "a calculated one from the Alexandria database"}, "values": {"lines_allowed_by_symmetry": 24, "strongest_line_cm-1": 479, "strongest_line_percent_of_area": 27, "strongest_line_efficiency_1e-9_per_cm_per_sr": 11, "total_efficiency_1e-9_per_cm_per_sr": 41, "lines": [{"frequency_cm-1": 74, "symmetry": "B", "area_percent_of_strongest": 20, "kinetic_energy_and_motion": "Zn 63%, F 28%; shifts ZnF₄ groups"}, {"frequency_cm-1": 75, "symmetry": "E", "area_percent_of_strongest": 2, "kinetic_energy_and_motion": "F 83%"}, {"frequency_cm-1": 94, "symmetry": "B", "area_percent_of_strongest": 2, "kinetic_energy_and_motion": "F 54%, Zn 41%; bends ZnF₄ groups"}, {"frequency_cm-1": 116, "symmetry": "E", "area_percent_of_strongest": 22, "kinetic_energy_and_motion": "Zn 49%, F 36%; shifts ZnF₄ groups"}, {"frequency_cm-1": 130, "symmetry": "A", "area_percent_of_strongest": 27, "kinetic_energy_and_motion": "F 100%; turns ZnF₄ groups"}, {"frequency_cm-1": 156, "symmetry": "E", "area_percent_of_strongest": 5, "kinetic_energy_and_motion": "Sr 36%, F 34%, Zn 23%"}, {"frequency_cm-1": 173, "symmetry": "B", "area_percent_of_strongest": 4, "kinetic_energy_and_motion": "Sr 48%, F 42%"}, {"frequency_cm-1": 176, "symmetry": "A", "area_percent_of_strongest": "<1", "kinetic_energy_and_motion": "F 100%; turns ZnF₄ groups"}, {"frequency_cm-1": 197, "symmetry": "E", "area_percent_of_strongest": 11, "kinetic_energy_and_motion": "F 54%, Zn 23%"}, {"frequency_cm-1": 199, "symmetry": "B", "area_percent_of_strongest": 11, "kinetic_energy_and_motion": "F 69%, Ca 18%; bends ZnF₄ groups"}, {"frequency_cm-1": 210, "symmetry": "A", "area_percent_of_strongest": 53, "kinetic_energy_and_motion": "F 100%; bends ZnF₄ groups"}, {"frequency_cm-1": 232, "symmetry": "E", "area_percent_of_strongest": 10, "kinetic_energy_and_motion": "Ca 41%, F 40%, Zn 18%"}, {"frequency_cm-1": 249, "symmetry": "B", "area_percent_of_strongest": 21, "kinetic_energy_and_motion": "Ca 44%, F 36%"}, {"frequency_cm-1": 259, "symmetry": "E", "area_percent_of_strongest": 3, "kinetic_energy_and_motion": "F 68%, Ca 24%"}, {"frequency_cm-1": 288, "symmetry": "E", "area_percent_of_strongest": 42, "kinetic_energy_and_motion": "F 88%"}, {"frequency_cm-1": 293, "symmetry": "B", "area_percent_of_strongest": 6, "kinetic_energy_and_motion": "F 75%, Ca 20%; bends ZnF₄ groups"}, {"frequency_cm-1": 300, "symmetry": "B", "area_percent_of_strongest": 19, "kinetic_energy_and_motion": "F 85%; bends ZnF₄ groups"}, {"frequency_cm-1": 343, "symmetry": "A", "area_percent_of_strongest": "<1", "kinetic_energy_and_motion": "F 100%; bends ZnF₄ groups"}, {"frequency_cm-1": 402, "symmetry": "B", "area_percent_of_strongest": "<1", "kinetic_energy_and_motion": "F 90%; stretches Zn–F antisymmetrically"}, {"frequency_cm-1": 421, "symmetry": "E", "area_percent_of_strongest": "<1", "kinetic_energy_and_motion": "F 77%, Zn 23%; stretches Zn–F antisymmetrically"}, {"frequency_cm-1": 426, "symmetry": "B", "area_percent_of_strongest": 4, "kinetic_energy_and_motion": "F 84%, Zn 15%; stretches Zn–F antisymmetrically"}, {"frequency_cm-1": 452, "symmetry": "E", "area_percent_of_strongest": 6, "kinetic_energy_and_motion": "F 83%, Zn 17%; stretches Zn–F antisymmetrically"}, {"frequency_cm-1": 467, "symmetry": "A", "area_percent_of_strongest": 4, "kinetic_energy_and_motion": "F 100%; stretches Zn–F symmetrically"}, {"frequency_cm-1": 479, "symmetry": "A", "area_percent_of_strongest": 100, "kinetic_energy_and_motion": "F 100%; stretches Zn–F symmetrically"}], "optical_modes_by_where_symmetry_allows_them": {"Raman": "6A", "Raman and infrared": "9B + 9E"}, "mean_electronic_permittivity": 2.25}, "ground_state": {"method": "r²SCAN", "program": "dft", "energy_above_hull_meV_per_atom": 20, "magnetic_order": "none"}, "notes_on_the_results": {"notes": ["In the vibration at 479 cm⁻¹, with the largest move of an atom taken as 0.1 Å, the first-order changes of length include +0.07 to +0.10 Å for Zn–F (1.92 Å long), −0.06 to −0.04 Å for Ca–F (2.35 to 2.38 Å long, and changing most at 2.35) and −0.06 to −0.03 Å for Sr–F (2.45 to 2.49 Å long, and changing most at 2.49).", "For the three strongest lines, the sites with at least 15% of the kinetic energy are: F2 (69%) and F1 (31%) in the A line at 479 cm⁻¹; F2 (55%) and F1 (45%) in the A line at 210 cm⁻¹; F1 (56%) and F2 (32%) in the E line at 288 cm⁻¹. An element's sites are numbered in the structure's order.", "Polar modes are given at their transverse frequencies, with only the Raman area that is scattered within about 15 cm⁻¹ of those. Their longitudinal and oblique waves scatter at other frequencies, up to 512 cm⁻¹, and are left out of the lines, the total and the shares."]}, "run_times": {"this_property": ["r²SCAN DFPT Γ-point phonons, permittivity and Born charges with their ground state (12 atoms, 75 k-points, further k-points of its own for the field's response): 33 s on 16 vCPUs (Intel Xeon).", "r²SCAN DFPT Raman tensors and χ⁽²⁾ with their ground state (12 atoms, 3×3×3 k-mesh, 4×4×4 k-mesh for the density and further k-points of its own for the field's response): 34 s on 16 vCPUs (Intel Xeon).", "Together these used 18 vCPU-minutes."]}}